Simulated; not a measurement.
{"formula": "LaPt2Au3", "space_group": "P6/mmm", "property": "orbital make-up of the electronic states", "method": {"name": "r²SCAN, with Löwdin's projections of the states", "program": "our DFT code", "known_error": "In our tests on 61 crystals, our DFT code and VASP agreed within 0.05 eV on a centre and 1 point on a share nine times in ten, but another choice of orbitals often changes a share by 10 to 60% of itself, and typically moves a centre by 0.1 eV, or by 0.3 for an early metal's d and 0.7 for a metal's p."}, "notes": ["Our DFT code projects the states on free atoms' orbitals, made orthogonal by Löwdin's method, and our own script averages over energy, so counts and shares are approximate.", "A shell's centre is the mean energy of the middle 80% of its filled states, over all its element's atoms, and its marks are the means around their 10% and 90% points. Its count includes its share of the bonds, so a formally empty shell has one too.", "Energies are from the Fermi level, and states are counted down to −12 eV, or −17 for La 5d. A shell may have gaps between its marks, so its centre is a mean and needn't be a level. Weight in a distant band can pull a mark far out, and the centre too.", "Densities of states are of both spins, and are converged to about 5%, except beside narrow peaks and in dips. Those at the Fermi level are averaged over about 0.1 eV, so beside a steep edge they take in its tail.", "The d shell of La is wide enough to take in part of the neighbours' states, so its weight in the filled states and at the Fermi level can be too high.", "The f shell of La is empty in the free atom, so its count is mixed in from other states, and its weight in the filled states and at the Fermi level depends much on the projection.", "These states are calculated without spin–orbit coupling, which would split Au 5d and Pt 5d."], "caution": "Some of these results are doubtful; see the notes after them.", "values": {"filled_shells": {"La 5d": {"electrons_per_atom": 1.9, "centre_eV": -3.43, "lower_mark_eV": -6.4, "upper_mark_eV": -0.7}, "La 4f": {"electrons_per_atom": 0.2, "centre_eV": -2.37, "lower_mark_eV": -5.2, "upper_mark_eV": -0.6}, "Pt 5d": {"electrons_per_atom": 9.1, "centre_eV": -2.83, "lower_mark_eV": -5.6, "upper_mark_eV": -1.3}, "Au 5d": {"electrons_per_atom": 9.6, "centre_eV": -4.83, "lower_mark_eV": -6.6, "upper_mark_eV": -2.4}}, "states_at_the_fermi_level_per_eV_per_atom": 0.22, "mean_states_per_eV_per_atom_in_ranges_from_the_fermi_level": {"−1.5 to 0 eV": 0.6, "−0.3 to 0 eV": 0.22, "0 to 0.3 eV": 0.27, "0 to 1.5 eV": 0.55}, "shares_at_the_fermi_level_percent": {"La 5d": 24, "Pt 5d": 18, "Au 5d": 14, "La 4f": 3, "the rest": 41}, "states_at_the_fermi_level_per_eV_per_atom_of_its_element": {"La 5d": 0.31, "La 4f": 0.04, "Pt 5d": 0.12, "Au 5d": 0.061}}, "structure": {"cell": {"a": 5.5, "c": 4.578}, "sites": [["La", "1a", 0, 0, 0], ["Pt", "2c", "1/3", "2/3", 0], ["Au", "3g", 0.5, 0, 0.5]], "relaxed_in": "r²SCAN", "starting_structure": "a calculated one from the Alexandria database"}, "ground_state": {"method": "r²SCAN", "program": "our DFT code", "energy_above_hull_meV_per_atom": 72, "magnetic_order": "none"}, "notes_on_the_results": {"notes": ["Within 1.5 eV of the Fermi level the density of states, per eV and atom and averaged over about 0.1 eV, is highest (1.60) at −1.45 eV. It stays above half of that from −2.73 to −1.23 eV, which reaches beyond those 1.5 eV. Within 1.5 eV of the Fermi level it is lowest (0.20) at −0.05 eV.", "The rest of the states lies in shells that aren't named, such as most elements' outer s, or in no orbital, as between the atoms. At the Fermi level it is so large that the named shells are a poor description. Most metals' empty p shells aren't projected on, so their neighbours' counts and shares take in part of that weight.", "The remaining notes are on the crystal's structure and ground state.", "The crystal lies 72 meV per atom above another structure of this formula, one built by analogy with a form of CePt₂Au₃, in space group Imm2."]}, "run_times": {"this_property": ["Our DFT code, r²SCAN single point with density of states (6 atoms, 8×8×8 k-mesh, 14×14×14 k-mesh for the density of states): 60 s on 4 vCPUs (Intel Xeon)."]}}